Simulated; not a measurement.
{"formula": "V2CSb", "space_group": "R-3m", "property": "altermagnetism and spin splitting", "method": {"name": "r²SCAN", "program": "dft", "known_error": "Its classing of a given order agreed with a second analysis for all 137 antiferromagnets in our tests, so it is as sure as the calculated order and structure."}, "notes": ["In the calculated order, spins are opposed in all of the V–V pairs at 2.63 Å and in none at 3.16 Å. The real crystal's pattern can be another.", "The values leave out spin–orbit coupling.", "The remaining notes are on the crystal's structure and ground state.", "r²SCAN can give a metal moments that are too large, or that the real one lacks, and can choose the wrong order."], "structure": {"cell": {"a": 3.164, "c": 19.078}, "sites": [["V", "6c", 0, 0, 0.2836], ["C", "3a", 0, 0, 0], ["Sb", "3b", 0, 0, 0.5]], "relaxed_in": "r²SCAN", "starting_structure": "a calculated one from the Alexandria database"}, "values": {"is_altermagnet": false, "largest_spin_moment_within_a_sphere_μB": 0.69}, "ground_state": {"method": "r²SCAN", "program": "dft", "energy_above_hull_meV_per_atom": 96, "magnetic_order": "antiferromagnetic"}, "notes_on_the_results": {"notes": ["It isn't an altermagnet, since a translation takes one spin's atoms to the other's, which makes the two spins' bands the same at every k-point. None of the orders that were searched is one."]}}